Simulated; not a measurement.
{"formula": "Sr2ZnBiSb", "space_group": "Cmc2_1", "property": "piezoelectric response", "method": {"name": "r²SCAN+rVV10, from the Berry phases and stresses of strained cells, the Born charges and the vibrations at Γ, at 0 K, with the response to a field in r²SCAN", "program": "dft", "known_error": "In our tests of r²SCAN on three crystals like wurtzite, d₃₃ was 2 to 20% from the measured one, and a soft crystal's coefficients, or those whose electrons' and atoms' parts largely cancel, can be much further off."}, "notes": ["The coefficients are the independent ones of one domain, in Voigt's notation, with x along a and y in the plane of a and b. e is for a held strain, and d for a free crystal. Both change sign in the inverted crystal.", "The remaining notes are on the crystal's structure and ground state.", "The ground state's two gaps alone don't show whether spin–orbit coupling has inverted the bands.", "Without spin–orbit coupling, the gap in r²SCAN+rVV10 of a compound of Pb, Bi or Po can be far wider than the real one, as it is in PbTe and Bi₂Te₃.", "With spin–orbit coupling a gap in r²SCAN+rVV10 is usually too narrow, unless the bands are inverted, so it needn't be nearer the real one than the gap without."], "caution": "Some of these results are doubtful; see the notes after them.", "values": {"largest_longitudinal_e_C_per_m2": 1.08, "largest_longitudinal_d_pC_per_N": 58.2, "largest_shear_d_pC_per_N": 68.3, "size_of_hydrostatic_d_pC_per_N": 19.7, "largest_longitudinal_g_mV_m_per_N": 236, "largest_thickness_coupling_k2_percent": 16.7, "largest_shear_thickness_coupling_k2_percent": 23.4, "largest_clamped_film_e31f_C_per_m2": 1.35, "largest_harvesting_figure_GPa": 9.2, "e_C_per_m2": {"e15": -0.07, "e24": -0.22, "e31": -0.22, "e32": -0.59, "e33": 1.08}, "d_pC_per_N": {"d15": -2.5, "d24": -13.3, "d31": -11.5, "d32": -27.0, "d33": 58.2}, "elastic_constants_GPa": {"C11": 83.5, "C12": 29.3, "C13": 26.3, "C22": 62.6, "C23": 24.8, "C33": 35.3, "C44": 16.5, "C55": 29.1, "C66": 34.2}}, "structure": {"cell": {"a": 4.716, "b": 17.783, "c": 7.715}, "sites": [["Sr", "4a", 0, 0.0222, 0], ["Sr", "4a", 0, 0.2033, 0.3019], ["Zn", "4a", 0, 0.4126, 0.151], ["Bi", "4a", 0, 0.1661, 0.7372], ["Sb", "4a", 0, 0.4344, 0.7861]], "relaxed_in": "r²SCAN+rVV10", "starting_structure": "a calculated one from the Open Quantum Materials Database"}, "ground_state": {"method": "r²SCAN+rVV10", "program": "dft", "energy_above_hull_meV_per_atom": 21, "magnetic_order": "none"}, "notes_on_the_results": {"notes": ["The longitudinal e is largest in size along c, at +1.08 C/m². Of that, +0.34 comes from the electrons with the atoms held, and +0.74 from the atoms' shifts, to which the vibration at 67 cm⁻¹ (80% Sr and 15% Bi, by kinetic energy) gives +0.59.", "A plate's most nearly longitudinal thickness vibration has a coupling k² of up to 16.7%, with the plate's normal along c. Along it, the static permittivity with the cell held is 18.6, and the stiffness against stretching is 35 GPa. A shear thickness vibration's k² is up to 23.4%, with the normal along (x, y, z) = (0.00, 0.53, 0.85). Its motion is along (x, y, z) = (0.00, 0.74, −0.67), with an e of 0.75 C/m² in size and a stiffness at zero field of 11.2 GPa. The static permittivity along that normal is 18.6.", "In a film that its substrate holds in the plane, the transverse coefficient e₃₁,f, which is the charge on its faces for a stretch in the plane, is up to 1.35 C/m² in size, with the film's normal along c. With that normal, e₃₁,f is −1.35 C/m² for a stretch along (x, y, z) = (0.00, 1.00, 0.00), against −1.03 for one across that. Of the −1.35, −0.33 comes from the electrons with the atoms held, and −1.02 from the atoms' shifts, to which the vibration at 67 cm⁻¹ (80% Sr and 15% Bi, by kinetic energy) gives −0.61. The harvesting figure e₃₁,f²/ε is up to 9.2 GPa, with the normal along c, where the film's relative permittivity is 22.4.", "In size, the largest longitudinal d is 58.2 pC/N, along c. The largest voltage coefficient g of a plate with electrodes on its faces, which is d over the free crystal's permittivity, both along its normal, is 236 mV m/N, along c. The largest shear coefficient of any cut is 68.3 pC/N in size, with the field along (x, y, z) = (0.00, 0.56, 0.83), and the shear in a plane that contains the field. The hydrostatic coefficient, which is the polarisation that an equal pressure on all sides gives, is 19.7 pC/N in size. For a field along the polar axis, in whichever sense gives the larger result, the least of the three principal strain coefficients is −27.0 pC/N.", "Spin–orbit coupling more than halves the gap in r²SCAN+rVV10, so these values, which leave it out, may be far off."]}, "run_times": {"this_property": ["r²SCAN+rVV10 finite-difference Γ-point phonons with their ground state (10 atoms, 144 k-points): 1.7 min on 16 vCPUs (AMD EPYC).", "r²SCAN DFPT permittivity and Born charges with their ground state (10 atoms, 144 k-points, further k-points of its own for the field's response): 1.7 min on 16 vCPUs (AMD EPYC).", "r²SCAN+rVV10 single point with Berry-phase polarisation, 7 runs (10 atoms, 600 k-points): 21 to 52 s each on 16 vCPUs (AMD EPYC), summing to 4.2 min.", "Together these used 2.0 vCPU-hours."]}}